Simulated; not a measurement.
{"material": "A free film of wurtzite (P6₃mc) ZnO with (11-20) faces, 10 layers of cations thick, at its crystal's own lattice, with 1 × (O replaced by 2 Cl) on each face of the cell", "series": ["A free film of wurtzite (P6₃mc) ZnO with (11-20) faces, 10 layers of cations thick, at its crystal's own lattice, with both faces ended alike. What changes is the ending."], "method": "Plane-wave PAW DFT in VASP 6.6.1, with static nuclei and a 600 eV cutoff, on a neutral periodic film of Zn20O18Cl4 with 14 Å of vacuum and a dipole correction. It was cut from the crystal's r²SCAN+rVV10 structure (indexed on a cell of 3.231, 3.231 and 5.200 Å at 90.0°, 90.0° and 120.0°), with a face of 5.200 × 5.596 Å at 90.0°. Energies are on a 2×3 k-mesh that is shifted off Γ. Levels are on a 4×4 one with Γ, which can miss a band's edge, and so are HSE06's energies, as differences from r²SCAN+rVV10's. One-shot HSE06 is HSE06's energy and levels on r²SCAN+rVV10's orbitals, without self-consistency. There is no vibrational energy, substrate or electrode. The learned potential PET-MAD, with an electrostatic term of ours, relaxed 572 arrangements of a face on 2 cuts of the crystal, with the inside held, and then 56 whole films. With its steps, r²SCAN+rVV10 relaxed 4 structures, and this is the lowest that keeps the phase. The others ended +0.80, +0.86 and +0.92 eV from it. No larger cell was searched, and no other phase unless the film fell into it. Every atom was free, with no symmetry. The other functionals' values are single points on that structure and on its crystal's. By our own marks, a film keeps its phase if at most a twentieth of its middle layers' bonds break, as few are new, and as vectors they lie within 0.28 Å of the crystal's on average. A bond that moves by over 1.2 Å counts as broken.", "known_errors": ["We have no measured energy for this sort of ending.", "The crystals' ionisation energies in HSE06, one-shot or self-consistent, against 9 from photoemission on oxides and GaN: 7% off on average (our mark is 10%), and 3 are too large in size; the changes between them are 71% off (mark 50%), and 24 of 27 go the right way. This missed our marks.", "A search with twice the effort, from another seed, found a lower form, by over 0.02 J/m², in 3 of 34 films with an ending or moved ions that keep their phase. The largest gain was 0.09 J/m², or 8% of their mean surface energy.", "The records give the forms so found, but a film with no such start may have missed as much.", "In PBEsol, Quantum ESPRESSO's energies for each area differ from VASP's by 1.1% on average, in 82 of our bare films.", "On average over the 27 of our bare ZnO films that had both, one-shot HSE06 differs from self-consistent HSE06 by 0.4% in the energy for each area, +0.32 eV (+5.0%) in the ionisation energy and +0.09 eV (+3.4%) in the gap."], "doubts": ["It was cut through a plane of cations, which left at least one face grooved or stepped, with its outer plane only partly filled. Its layers here are equal groups of cations in order of their heights as cut, and one may span two planes."], "thickness_at_the_crystal's_density_nm": 1.62, "r²SCAN+rVV10_phase": "Of the 48 bonds that its middle has as cut, it has broken 0, and it has made 0 new. As vectors they lie 0.03 Å from the crystal's. The coordination there is 4.0. So it keeps its phase.", "energies": {"about": "The film's energy over that of its crystal and the gases, for the area of its two faces, so it's their mean. The cell takes up 4 HCl and gives off 2 H2O, as free molecules at 0 K.", "surface_energy_J_per_m2": {"r²SCAN+rVV10": -0.018, "r²SCAN": -0.094, "PBEsol": -0.13, "LDA": -0.085, "one-shot HSE06": -0.183}, "the_compound's_usual_phase": "wurtzite (P6₃mc)", "the_film's_energy_over_that_phase's_crystal_and_the_gases_meV_per_cation": {"r²SCAN+rVV10": -3.3, "r²SCAN": -17.0, "PBEsol": -23.7, "LDA": -15.5, "one-shot HSE06": -33.2}, "coverage": "3.44 × (O replaced by 2 Cl) per nm²", "energy_of_the_change_from_the_bare_film_eV": {"for": "each (O replaced by 2 Cl)", "r²SCAN+rVV10": -2.484, "r²SCAN": -2.286, "PBEsol": -2.138, "LDA": -2.369, "one-shot HSE06": -2.22, "methods_agree_on_the_sign": "yes"}}, "r²SCAN+rVV10_stress": {"about": "The film's stress beyond its crystal's, as the mean of its two faces. It's positive where a face would shrink, and x is along the cell's first axis.", "surface_stress_N_per_m": {"xx": -0.65, "yy": -0.56, "xy": 0.0}}, "r²SCAN+rVV10_polarisation": {"cations'_mean_shift_against_the_anions_along_x_y_and_the_normal_A": {"in_the_crystal": [0.624, 0.0, 0.0], "in_the_film's_middle": [0.622, 0.0, 0.0]}, "about_that_shift": "The film's is the crystal's, plus the mean change in each middle cation's offset from the centre of the 5 anions that are its nearest in the unstrained crystal.", "that_shift_in_the_middle_along_the_crystal's_as_percent_of_it": 100}, "levels_eV": {"the_top's_vacuum_over_the_bottom's": {"r²SCAN+rVV10": -0.01, "r²SCAN": -0.01, "PBEsol": -0.01, "LDA": -0.01}, "about_the_edges": "Against the vacuum beside each face. The film's own edges are its last filled and first empty levels, wherever in the film they lie. The crystal's edges are those of the bulk, placed by the mean potential at the middle layers' cations, so they leave out surface states and confinement.", "the_film's_own_edges": {"r²SCAN+rVV10": {"top": {"ionisation_energy": 6.45, "electron_affinity": 4.92}, "bottom": {"ionisation_energy": 6.46, "electron_affinity": 4.93}, "gap": 1.53}, "one-shot HSE06": {"top": {"ionisation_energy": 7.49, "electron_affinity": 4.65}, "bottom": {"ionisation_energy": 7.5, "electron_affinity": 4.66}, "gap": 2.84}}, "the_crystal's_edges": {"r²SCAN+rVV10": {"top": {"ionisation_energy": 6.44, "electron_affinity": 5.26}, "bottom": {"ionisation_energy": 6.45, "electron_affinity": 5.27}, "gap": 1.19}, "one-shot HSE06": {"top": {"ionisation_energy": 7.5, "electron_affinity": 4.92}, "bottom": {"ionisation_energy": 7.51, "electron_affinity": 4.93}, "gap": 2.58}}, "change_in_the_crystal's_ionisation_energy_from_the_bare_film_as_the_faces'_mean": {"r²SCAN+rVV10": 0.2, "one-shot HSE06": 0.2, "methods_agree_on_the_sign": "yes"}, "a_triplet's_energy_over_this_state_in_r²SCAN+rVV10": "about 2.9. "}, "r²SCAN+rVV10_structure": {"about": "Coordinations are Hoppe's effective ones, with their weighted bond lengths. An anion's charge is Bader's, with its hydrogens'. A face's anions are those down to 1.2 Å under its outer layer of cations.", "space_group_within_0.05_A": "P2_1", "its_cut_leaves_two_like_faces": true, "the_crystal": {"coordination": 4.0, "bond_A": 1.969, "bader_charge_e": 1.27, "anions": ["2 O on 4 cations at 1.97 Å, -1.27 e"]}, "layers_of_cations_from_the_top": {"coordination": [3.4, 4.0, 4.0, 4.0, 4.0, 4.0, 4.0, 4.0, 4.0, 3.4], "bond_A": [2.076, 2.005, 1.963, 1.971, 1.968, 1.968, 1.971, 1.963, 2.005, 2.076], "bader_charge_e": [1.2, 1.25, 1.27, 1.27, 1.27, 1.27, 1.27, 1.27, 1.25, 1.2]}, "each_face's_anions_and_any_foreign_ones_inside": {"top": ["2 Cl on 2 cations at 2.29 Å, -0.58 e", "1 O on 3 cations at 1.89 Å, -1.24 e", "1 O on 4 cations at 1.96 Å, -1.26 e"], "bottom": ["2 Cl on 2 cations at 2.29 Å, -0.58 e", "1 O on 3 cations at 1.89 Å, -1.24 e", "1 O on 4 cations at 1.96 Å, -1.26 e"]}, "cell_A": [[5.2, 0.0, 0.0], [0.0, 5.596, 0.0], [0.0, 0.0, 31.3]], "fractional_positions": {"Cl": "0.3869 0.2681 0.7766; 0.8600 0.7291 0.7725; 0.3613 0.2707 0.2275; 0.8880 0.7320 0.2234", "Zn": "0.0028 0.3774 0.7534; 0.5024 0.1527 0.7057; 0.0073 0.8598 0.7050; 0.4968 0.6704 0.6553; 0.0028 0.3494 0.6535; 0.4972 0.1669 0.6037; 0.9999 0.8385 0.6032; 0.9985 0.3360 0.5517; 0.4985 0.6665 0.5512; 0.4979 0.1657 0.5001; 0.9979 0.8343 0.4999; 0.9983 0.3336 0.4488; 0.4981 0.6640 0.4483; 0.4998 0.1615 0.3969; 0.9968 0.8331 0.3963; 0.5030 0.6504 0.3465; 0.9966 0.3296 0.3447; 0.5077 0.1399 0.2951; 0.0032 0.8475 0.2943; 0.5043 0.6223 0.2467", "O": "0.8779 0.1945 0.7074; 0.3683 0.8408 0.7030; 0.3806 0.3353 0.6557; 0.8771 0.6793 0.6557; 0.8781 0.1724 0.6039; 0.3785 0.8343 0.6022; 0.8787 0.6693 0.5518; 0.3784 0.3330 0.5518; 0.8778 0.1676 0.5005; 0.3778 0.8324 0.4995; 0.8781 0.6671 0.4482; 0.3785 0.3307 0.4482; 0.8784 0.1658 0.3978; 0.3778 0.8275 0.3961; 0.3770 0.3206 0.3444; 0.8808 0.6648 0.3442; 0.8687 0.1592 0.2969; 0.3786 0.8053 0.2926"}}, "notes_on_the_results": {"doubts": ["It lies on another cut of the crystal than the one that breaks the fewest bonds, on which it ended higher or left its phase. Like films may lie on either cut, and a difference between them can be mainly due to that.", "The bare film that its change counts from lies on another cut of the crystal, so that change includes rearranging the film from one cut to the other."]}, "run_times": ["a crystal's r²SCAN+rVV10 relaxation in VASP, with steps from PET-MAD (4 atoms): 283 s on 8 vCPUs (AMD EPYC).", "a search of the faces with the learned potential PET-MAD, 6 runs (40 to 42 atoms): 79 to 312 s each on 16 vCPUs (AMD EPYC, Intel Xeon).", "a film's r²SCAN+rVV10 relaxation in VASP, with steps from PET-MAD, 6 runs (40 to 42 atoms): 541 to 2,508 s each on 16 vCPUs (AMD EPYC, Intel Xeon).", "relaxations with the learned potential PET-MAD, 2 runs (42 atoms): 17 to 23 s each on 8 vCPUs (AMD EPYC, Intel Xeon).", "a film's single points in VASP, in r²SCAN+rVV10, r²SCAN, PBEsol and the LDA, with Bader's charges by critic2, 2 runs (40 to 42 atoms): 843 to 1,146 s each on 16 vCPUs (Intel Xeon).", "a film's r²SCAN+rVV10 single point in VASP, as a triplet (42 atoms): 1,576 s on 16 vCPUs (Intel Xeon).", "a film's one-shot HSE06 single point in VASP, after one in r²SCAN+rVV10 (42 atoms): 1,334 s on 32 vCPUs (AMD EPYC).", "a crystal's single points in VASP, in r²SCAN+rVV10, r²SCAN, PBEsol and the LDA, with Bader's charges by critic2, 2 runs (4 atoms): 226 to 258 s each on 8 vCPUs (AMD EPYC, Intel Xeon).", "a crystal's one-shot HSE06 single point in VASP, after one in r²SCAN+rVV10, 2 runs (4 atoms): 329 to 370 s each on 8 vCPUs (AMD EPYC, Intel Xeon).", "a film's one-shot HSE06 single point in VASP, after one in r²SCAN+rVV10 (40 atoms): 1,879 s on 16 vCPUs (AMD EPYC).", "a molecule's r²SCAN+rVV10 relaxation in VASP, and its single points in the other functionals, 2 runs (2 to 3 atoms): 239 to 457 s each on 16 vCPUs (AMD EPYC)."]}